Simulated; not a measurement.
{"formula": "Ag2BeGeSe4", "space_group": "I-4", "property": "band gap under pressure", "method": {"name": "r²SCAN, from cells of slightly less and more volume with the shape and atoms relaxed, at 0 K", "program": "dft", "known_error": "In our tests of r²SCAN on nine mostly stiff crystals without moments, the gap's dE/d ln V was on average 1.0 eV from the measured one and its dE/dP 7 meV per GPa, though a soft crystal's error per GPa can be many times that."}, "notes": ["The remaining notes are on the crystal's structure and ground state.", "r²SCAN puts Cu's and Ag's filled d levels too high, so such a compound's gap is typically 0.6 to 1.1 eV too narrow, and can close."], "structure": {"cell": {"a": 5.936, "c": 10.445}, "sites": [["Ag", "2a", 0, 0, 0], ["Ag", "2c", 0, 0.5, 0.25], ["Be", "2b", 0, 0, 0.5], ["Ge", "2d", 0, 0.5, 0.75], ["Se", "8g", 0.2023, 0.2414, 0.6182]], "relaxed_in": "r²SCAN", "starting_structure": "a calculated one from the Alexandria database"}, "values": {"gap_slope_with_pressure_meV_per_GPa": 47.1, "gap_slope_with_log_volume_eV": -2.8, "least_direct_gap_slope_with_log_volume_eV": -2.8, "hydrostatic_bulk_modulus_GPa": 59.4}, "ground_state": {"method": "r²SCAN", "program": "dft", "energy_above_hull_meV_per_atom": 8, "band_gap_eV": 1.13, "magnetic_order": "none"}, "notes_on_the_results": {"notes": ["With 2% less and more volume (steps of 0.02 in ln V), and the shape and atoms relaxed, the pressure changes by +1.24 and −1.13 GPa, which is a bulk modulus of 59.4 GPa. Each 1% of volume changes a by 0.25% and c by 0.50%.", "The r²SCAN gap changes by +57 meV when squeezed and by −55 meV when stretched, so dE/d ln V is −2.80 eV and dE/dP is 47.1 meV per GPa.", "The gap stays direct, so the least direct gap has nearly the same slope."]}, "run_times": {"this_property": ["r²SCAN relaxation in a fixed cell, 7 runs (8 atoms, 200 k-points): from 9 s (1 step) to 26 s (3 steps) on 16 vCPUs, summing to 2.0 min.", "r²SCAN single point with band energies, 3 runs (8 atoms, 4×4×4 k-mesh, bands at 44 k-points): 9 to 10 s each on 4 vCPUs (AMD EPYC), summing to 29 s.", "Together these used 34 vCPU-minutes."]}}